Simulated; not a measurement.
{"formula": "TiGa", "space_group": "P4/mmm", "property": "Bader charges", "method": {"name": "r²SCAN, with Bader's analysis of the density", "program": "our DFT code", "known_error": "In our tests on over 100 crystals, our DFT code's and VASP's mean charges of an element differed by 0.01 e in the median, and by about 0.3 e at most, in perchlorates, where our DFT code's match a calculation with all the electrons."}, "notes": ["A Bader charge is not an oxidation state: in a salt it's usually smaller, and in an alloy it also counts how the atoms share the space.", "Our own script averages the atoms' charges, and gives any maximum of the density on a bond between two like atoms of a non-metal or metalloid to those atoms.", "Electrons between the atoms, as in an electride, count as an atom's unless the density has a maximum there."], "values": {"mean_charges_e": {"Ti": 0.95, "Ga": -0.95}, "mean_basin_volumes_Å3": {"Ti": 11.9, "Ga": 18.9}}, "structure": {"cell": {"a": 2.795, "c": 3.95}, "sites": [["Ti", "1a", 0, 0, 0], ["Ga", "1d", 0.5, 0.5, 0.5]], "relaxed_in": "r²SCAN", "starting_structure": "a calculated one from the Materials Project"}, "ground_state": {"method": "r²SCAN", "program": "our DFT code", "energy_above_hull_meV_per_atom": 0, "magnetic_order": "none"}, "run_times": {"this_property": ["Our DFT code, r²SCAN single point with Bader charges (2 atoms, 6,760 k-points): 10 s on 4 vCPUs (Intel Xeon)."]}}